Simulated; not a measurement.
{"formula": "TeO2", "space_group": "Ima2", "property": "refractive index and optical absorption", "method": {"name": "r²SCAN by independent particles, moved to HSE06's gap, without excitons, local fields, phonons or spin–orbit coupling", "program": "dft", "known_error": "In our tests on 54 crystals with direct gaps over 1.2 eV, it missed the refractive index measured below the gap by 3% on average, while Abbe numbers were about a quarter too high, and absorption near the edge was often only half the measured."}, "notes": ["The onsets share the error of HSE06's gap. In our tests on 150 semiconductors to which it gave 1 to 4 eV, HSE06 missed the measured gap by 0.3 eV on average, and was up to about 1 eV too narrow in ionic ones.", "Coordinates of k are in the reciprocal axes of the conventional cell.", "The remaining notes are on the crystal's structure and ground state.", "The gap in r²SCAN is typically 20 to 30% too narrow, by our tests.", "With spin–orbit coupling a gap in r²SCAN is usually too narrow, so it needn't be nearer the real one than the gap without."], "caution": "Some of these results are doubtful; see the notes after them.", "values": {"refractive_index_at_long_wavelengths": 2.1, "electronic_permittivity": 4.4, "refractive_index_at_589_nm": 2.18, "refractive_index_at_589_nm_by_polarisation": {"along a": 2.3, "along b": 2.21, "along c": 2.02}, "birefringence_at_long_wavelengths": 0.236, "birefringence_at_589_nm": 0.287, "abbe_number": 18, "onset_of_direct_absorption_at_1_per_μm_eV": 4.03, "onset_above_band_gap_eV": 0.1, "onset_of_direct_absorption_at_10_per_μm_eV": 4.04, "direct_absorption_at_589_nm_per_μm": 0, "efficiency_of_an_ideal_solar_cell_0.5_μm_thick_by_direct_absorption_percent": 0.0}, "measured": ["Measured on TeO2 (alpha, tetragonal paratellurite, P41212): electronic permittivity 5.38 (single crystal, along c, 300 K, FT-IR reflectance).", "Measured on TeO2 (phase not stated): refractive index 2.26 (single crystal, at 630 nm, anomalous Bragg diffraction geometry).", "Measured on TeO2 (phase not stated): refractive index 2.18 (single crystal, in the basal plane, long-wavelength limit).", "Measured on TeO2 (P41212): refractive index 2.412 (single crystal, at 633 nm, along c).", "Measured on TeO2 (paratellurite, P41212): refractive index 2.274 (single crystal, at 589.3 nm, in the basal plane).", "Measured on TeO2 (paratellurite, P41212): refractive index 2.43 (single crystal, at 589.3 nm, along c).", "Measured on TeO2 (P41212): refractive index 2.37 (single crystal).", "Measured on TeO2 (tellurite, Pbca): size of the birefringence 0.35 (single crystal, at 671 nm)."], "structure": {"cell": {"a": 6.885, "b": 13.096, "c": 4.502}, "sites": [["Te", "4b", 0.25, 0.127, 0], ["Te", "4b", 0.25, 0.6437, 0.2071], ["O", "4b", 0.25, 0.5146, 0.517], ["O", "4b", 0.25, 0.7048, 0.5908], ["O", "8c", 0.0556, 0.148, 0.7104]], "relaxed_in": "r²SCAN", "starting_structure": "a calculated one from the Alexandria database"}, "ground_state": {"method": "r²SCAN", "program": "dft", "energy_above_hull_meV_per_atom": 34, "magnetic_order": "none"}, "notes_on_the_results": {"notes": ["Every transition is moved up by 0.72 eV, which makes the least direct gap 4.03 eV, as in HSE06. The band gap in HSE06 is 3.93 eV, and without phonons nothing is absorbed between the two.", "The transition across r²SCAN's least direct gap, at a point near k = (0.55, 0.31, 0.42), is allowed: its Kane energy 2|p|²/m is 2.12 eV, as a mean over polarisations (5.5 along a, 0.65 along b and 0.20 along c).", "The polarisations' onsets lie close together: their spread, from where one reaches 1 per μm to where all do, is 0.01 eV.", "Up to 11 eV, the mean ε₂, smoothed, has peaks of 5.5 at 5.9 eV and 3.9 at 8.5 eV.", "Spin–orbit coupling, which is left out, narrows the least direct gap by 0.12 eV, and may move the onsets by as much.", "The remaining notes are on the crystal's structure and ground state.", "The crystal lies 34 meV per atom above another structure of this formula, a measured one (COD 1530871) in space group P4_32_12."]}, "run_times": {"this_property": ["HSE06 single point with band energies (12 atoms, 32 k-points, bands at 7 k-points): 21 s on 16 vCPUs (AMD EPYC).", "r²SCAN single point with independent-particle optics, 2 runs (12 atoms, 96 k-points): 17 s (1 k-point for the optics, 21 empty bands) and 4.0 min (42 empty bands) on 4 vCPUs (AMD EPYC).", "Together these used 23 vCPU-minutes."]}}